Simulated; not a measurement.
{"formula": "HfTi4Os", "space_group": "C2/m", "property": "electric field gradients and quadrupole couplings", "method": {"name": "r²SCAN", "program": "dft", "known_error": "These runs use's own PAW data, which differ from the ground state's."}, "notes": ["The gradients are for atoms at rest. Vzz is the tensor's principal value of largest size. A coupling is the size of eQVzz/h, for the isotope's tabulated quadrupole moment Q (Stone, IAEA, INDC(NDS)-0833, 2021). A site's number counts its element's sites in the structure's order.", "Spin–orbit coupling is left out, which can move the gradients at and beside Hf and Os. In our tests it moved some heavy elements' by next to nothing, and Bi's in Bi₂Se₃ by over half.", "We haven't compared a gradient at Os with measurement, so the known error doesn't cover it."], "caution": "Some of these results are doubtful; see the notes after them.", "values": {"sites": {"Hf": {"Vzz_1e21_V_per_m2": 16.6, "asymmetry": 0.56, "isotope": "177Hf", "quadrupole_coupling_size_MHz": 1351, "highest_NQR_line_MHz": 280}, "Ti1": {"Vzz_1e21_V_per_m2": -2.18, "asymmetry": 0.08, "isotope": "49Ti", "quadrupole_coupling_size_MHz": 13.0, "highest_NQR_line_MHz": 2.79}, "Ti2": {"Vzz_1e21_V_per_m2": -2.88, "asymmetry": 0.59, "isotope": "49Ti", "quadrupole_coupling_size_MHz": 17.2, "highest_NQR_line_MHz": 3.55}, "Os": {"Vzz_1e21_V_per_m2": -7.99, "asymmetry": 0.44, "Vzz_axis": "along b", "isotope": "189Os", "quadrupole_coupling_size_MHz": 166, "highest_NQR_line_MHz": 85.7}}}, "structure": {"cell": {"a": 9.799, "b": 4.505, "c": 5.56, "beta": 123.23}, "sites": [["Hf", "2a", 0, 0, 0], ["Ti", "4i", 0.2952, 0, 0.6453], ["Ti", "4i", 0.3474, 0, 0.1893], ["Os", "2c", 0, 0, 0.5]], "relaxed_in": "r²SCAN", "starting_structure": "a calculated one from the Alexandria database"}, "ground_state": {"method": "r²SCAN", "program": "dft", "energy_above_hull_meV_per_atom": 11, "magnetic_order": "none"}, "notes_on_the_results": {"notes": ["By Löwdin's projections in the DFT code, Os's d orbitals hold 7.13 electrons, and dxy + dx²−y² − (dxz + dyz)/2 − dz² is −0.01, with z along the axis of Vzz. These counts move charge from anions to cations, so they compare only between sites with like neighbours, and to about 0.03 electron. A positive imbalance makes Vzz more positive, but uneven p orbitals, which aren't counted, often outweigh it.", "At Hf, Ti1 and Ti2, a coarser mesh of k-points may change the gradient by up to a quarter, or by 0.04 × 10²¹ V/m² where it is small."]}, "run_times": {"this_property": ["r²SCAN single point with electric field gradients (6 atoms, 3,888 k-points): 91 s on 16 vCPUs (Intel Xeon).", "r²SCAN single point with electric field gradients on a coarser k-mesh as a check (6 atoms, 1,944 k-points): 66 s on 4 vCPUs (Intel Xeon).", "r²SCAN single point (6 atoms, 864 k-points): 95 s on 4 vCPUs (Intel Xeon).", "Together these used 35 vCPU-minutes."]}}